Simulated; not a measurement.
{"formula": "LiIn2Br3", "space_group": "Pnma", "property": "Bader charges", "method": {"name": "r²SCAN+rVV10, with Bader's analysis of the density", "program": "our DFT code", "known_error": "In our tests on over 100 crystals, our DFT code's and VASP's mean charges of an element differed by 0.01 e in the median, and by about 0.3 e at most, in perchlorates, where our DFT code's match a calculation with all the electrons."}, "notes": ["Sites are numbered by element in the order of the structure's list, and are given only where an element's atoms differ by 0.05 e or more.", "A Bader charge is not an oxidation state: in a salt it's usually smaller, and in an alloy it also counts how the atoms share the space.", "Our own script averages the atoms' charges, and gives any maximum of the density on a bond between two like atoms of a non-metal or metalloid to those atoms.", "The remaining notes are on the crystal's structure and ground state.", "The gap of a halide in r²SCAN+rVV10 is typically 25 to 35% too narrow, by our tests."], "values": {"mean_charges_e": {"Li": 0.89, "In": 0.73, "Br": -0.78}, "charges_of_unlike_sites_e": {"Br1": -0.77, "Br2": -0.82, "Br3": -0.76}, "mean_basin_volumes_Å3": {"Li": 3.7, "In": 30.9, "Br": 38.5}}, "structure": {"cell": {"a": 12.619, "b": 4.229, "c": 13.593}, "sites": [["Li", "4c", 0.2444, 0.25, 0.1978], ["In", "4c", -0.006, 0.25, 0.6715], ["In", "4c", 0.331, 0.25, 0.4827], ["Br", "4c", 0.0584, 0.25, 0.1316], ["Br", "4c", 0.2116, 0.25, 0.7893], ["Br", "4c", 0.3693, 0.25, 0.055]], "relaxed_in": "r²SCAN+rVV10", "starting_structure": "a calculated one from the Alexandria database"}, "ground_state": {"method": "r²SCAN+rVV10", "program": "our DFT code", "energy_above_hull_meV_per_atom": 51, "magnetic_order": "none"}, "run_times": {"this_property": ["Our DFT code, r²SCAN+rVV10 single point with Bader charges (24 atoms, 81 k-points): 26 s on 16 vCPUs (Intel Xeon)."]}}